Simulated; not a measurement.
{"formula": "CdGaSbS", "space_group": "R3m", "property": "band gap under pressure", "method": {"name": "r²SCAN+rVV10, from cells of slightly less and more volume with the shape and atoms relaxed, at 0 K", "program": "dft", "known_error": "In our tests of r²SCAN on nine mostly stiff crystals without moments, the gap's dE/d ln V was on average 1.0 eV from the measured one and its dE/dP 7 meV per GPa, though a soft crystal's error per GPa can be many times that."}, "notes": ["The slopes leave out spin–orbit coupling, which can change them.", "The remaining notes are on the crystal's structure and ground state.", "Without spin–orbit coupling, a narrow gap in r²SCAN+rVV10 of a compound of Sb, Te, Hg or Tl can be too wide as well as too narrow.", "With spin–orbit coupling a gap in r²SCAN+rVV10 is usually too narrow, so it needn't be nearer the real one than the gap without."], "values": {"gap_slope_with_pressure_meV_per_GPa": 39.0, "gap_slope_with_log_volume_eV": -2.26, "least_direct_gap_slope_with_log_volume_eV": -2.26, "hydrostatic_bulk_modulus_GPa": 58.0}, "structure": {"cell": {"a": 4.239, "c": 20.65}, "sites": [["Cd", "3a", 0, 0, 0], ["Ga", "3a", 0, 0, 0.489], ["Sb", "3a", 0, 0, 0.8655], ["S", "3a", 0, 0, 0.3762]], "relaxed_in": "r²SCAN+rVV10", "starting_structure": "a calculated one, made by putting other elements into a structure from the Materials Project or the Crystallography Open Database and relaxing it with the learned potential PET-OMat"}, "ground_state": {"method": "r²SCAN+rVV10", "program": "dft", "energy_above_hull_meV_per_atom": 14, "band_gap_eV": 0.52, "band_gap_with_spin_orbit_eV": 0.32, "magnetic_order": "none"}, "notes_on_the_results": {"notes": ["With 2% less and more volume (steps of 0.02 in ln V), and the shape and atoms relaxed, the pressure changes by +1.21 and −1.11 GPa, which is a bulk modulus of 58.0 GPa. Each 1% of volume changes a by 0.34% and c by 0.31%.", "The r²SCAN+rVV10 gap changes by +42 meV when squeezed and by −48 meV when stretched, so dE/d ln V is −2.26 eV and dE/dP is 39.0 meV per GPa.", "The gap stays direct, so the least direct gap has nearly the same slope."]}, "run_times": {"this_property": ["r²SCAN+rVV10 relaxation in a fixed cell, 5 runs (4 atoms, 392 k-points): from 10 s (1 step) to 32 s (4 steps) on 4 vCPUs (AMD EPYC), summing to 1.8 min.", "r²SCAN+rVV10 single point with band energies, 3 runs (4 atoms, 242 k-points, bands at 39 k-points): 7 to 8 s each on 4 vCPUs (AMD EPYC), summing to 22 s.", "Together these used 8.8 vCPU-minutes."]}}